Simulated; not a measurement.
{"formula": "LiTlNd2Mo4O16", "space_group": "C2/c", "property": "point defect", "of": {"defect": "Nb on Mo's site", "site": ["Mo", "8f", 0.0168, 0.0621, 0.0929]}, "method": {"name": "r²SCAN supercell at one k-point, searched from several starting structures in PBEsol, relaxed in VASP, given its energies by single points in our DFT code, corrected for its size, and set against HSE06's band edges", "program": "VASP 6.6.1 for the supercells' structures, with our DFT code for their energies, our DFT code for the band edges and the permittivity, and pydefect 0.10.1 for the correction", "known_error": "Twenty-four acceptors' levels were 0.26 eV from measured ones on average, and mostly too deep, and localised holes were up to 0.8 eV too deep; formation energies were 0.5 eV off for Schottky and Frenkel pairs, nearly all in halides, and a like calculation of neutral oxygen vacancies was 0.8 eV off. All those tests but the oxygen vacancies' had VASP's energies for the supercells, and not our DFT code's. The cells weren't relaxed again in our DFT code, which would usually change the energies only slightly."}, "notes": ["Only the nearest neighbours are listed, so longer bonds may be left out. In such a compound of Mo and Tl, HSE06's gap may be too wide as well as too narrow, and the levels' depths err with it. The edges' error also passes into the formation energies of charged states, and of those with a shallow or localised carrier.", "The remaining notes are on the crystal's structure and ground state.", "Nd is calculated as trivalent, with its 4f electrons held in the core, so their moment and levels are left out. Its PAW file is pslibrary's, regenerated with an added f projector that was set by agreement with VASP.", "The gap in r²SCAN is usually too narrow, but the 4f levels that are left out, above all Pr's and Tb's, can really lie inside a wide gap, and make the real one narrower still.", "The ground state's values with spin–orbit coupling are our DFT code's without it, plus the changes that VASP finds in r²SCAN, since our DFT code can't add it with our PAW files that hold 4f electrons in the core."], "caution": "Some of these results are doubtful; see the notes after them.", "structure": {"cell": {"a": 5.331, "b": 12.956, "c": 19.656, "beta": 93.43}, "sites": [["Li", "4e", 0, 0.1848, 0.25], ["Tl", "4e", 0, 0.4649, 0.25], ["Nd", "8f", -0.0001, 0.3536, 0.0337], ["Mo", "8f", 0.0127, 0.2474, 0.6495], ["Mo", "8f", 0.0168, 0.0621, 0.0929], ["O", "8f", 0.1024, 0.0936, 0.3298], ["O", "8f", 0.1263, 0.3635, 0.8296], ["O", "8f", 0.1509, 0.1658, 0.0431], ["O", "8f", 0.1704, 0.2611, 0.5694], ["O", "8f", 0.2222, 0.044, 0.6022], ["O", "8f", 0.231, 0.2119, 0.715], ["O", "8f", 0.235, 0.1561, 0.8651], ["O", "8f", 0.2452, 0.4802, 0.5401]], "relaxed_in": "r²SCAN", "starting_structure": "a calculated one from the Materials Project"}, "values": {"host_band_gap_eV": 3.81, "stable_charges": [0, -1], "further_charges_may_be_stable": true, "transition_levels": [{"charges": "0/-1", "above_valence_band_eV": 1.15, "below_conduction_band_eV": 2.67, "kind": "hole localised at the defect"}], "formation_energy_with_fermi_level_at_valence_band_top_eV": {"0": 1.33, "-1": 2.48}, "formation_energy_with_fermi_level_in_mid_gap_eV": 0.57, "growth_for_these_energies": {"favours_the_defect": "most", "chemical_potentials_from_elements_at_0_K_eV": {"Nb": -7.43, "Mo": -5.27}, "in_equilibrium_with": ["O₂ gas at 1000 K and 1 bar", "solid Li₂MoO₄ from the Materials Project", "solid TlNdMo₂O₈ from the Materials Project", "solid LiNb₃O₈ from the Materials Project", "solid NdNbO₄ from the Materials Project"]}, "unpaired_electrons": {"0": 1, "-1": 0}}, "ground_state": {"method": "r²SCAN", "program": "our DFT code", "energy_above_hull_meV_per_atom": 0, "magnetic_order_without_4f_moments": "none"}, "notes_on_the_results": {"notes": ["Charges from +1 to −1 were calculated, in a supercell of 144 atoms whose images lie 10.3 Å apart. There, at one mean-value k-point, away from Γ, VASP relaxed ten defect structures with PBEsol, and then, with r²SCAN, the best at each charge that the defect held. A relaxation stops, often at its first step in the second functional, once it is predicted to gain under 4 meV more in the first or 8 meV in the second, and that gain is counted. One that runs out of steps may have up to 50 meV left. The size correction (after Kumagai and Oba) uses a static permittivity of 11.8 to 16.1 by axis. Of two sites it is on the one that is lowest at a charge of −1, by 0.40 eV in PBEsol. Its other charges were started only there, and on another site its levels may differ.", "Aligned by the mean electrostatic potential, HSE06's valence-band top lies 0.39 eV below r²SCAN's, and its conduction-band bottom 0.38 eV above r²SCAN's, whose gap is 3.05 eV with the supercell's settings. These values leave out spin–orbit coupling, which hardly changes the ground state's gap. The 4f electrons of Nd are held in the core, so any band edge, level or trapping that they would bring is left out. Unless it is said below, a deep level stays put while those edges move, so its depth changes by that edge's shift.", "The formation energies and levels are from single points in our DFT code with r²SCAN, at the same k-point, on the structures that VASP relaxed: the perfect cell's and the defect's at charges of +1, 0 and −1, and also as the trapped hole distorts it. The elements' energies are our DFT code's too, as the chemical potentials are. The structures, the spins, the orbitals that decide which states count and the relaxation that follows a capture are VASP's. So are r²SCAN's own gap and band edges above, and the energy by which the perfect crystal traps a carrier, which therefore compares only roughly with the energies here. Our DFT code holds the 4f electrons of Nd in the core too, with an f projector that was set by agreement with VASP.", "At the level (0/−1) the hole is localised on a single Tl (one with 6 O neighbours). Its energy is taken from the orbital that it empties, in the distorted cell with that orbital filled, since r²SCAN would spread it out, and moves with the valence-band top from r²SCAN to HSE06. In our tests holes that spread this far over their neighbours came out 0.2 to 0.3 eV too deep in a cell of the usual size. It isn't known whether the defect can turn positive, since no starting structure put a second hole into the first one's distortion.", "At a charge of −1, it has 4 O at 1.83 to 1.95 Å, where Mo had 4 O at 1.73 to 1.83 Å. At a charge of 0 the defect has the localised hole. 47% of its orbital is on one Tl, with 13% on one O nearby. The Tl's 6 bonds to O, of 2.70 to 2.94 Å, change by between −0.49 and +0.12 Å. The Tl moves 0.39 Å relative to those neighbours.", "The following capture's numbers are only for information, and aren't settled, since the carrier is loosely trapped, and in GaN such a one's emission came out 0.8 eV too low. At a charge of 0 the defect can capture an electron from the conduction-band bottom, which frees 2.67 eV. The atoms then move, by 6.6 amu^½ Å in mass-weighted distance, and give 0.93 eV to phonons, so the emission peaks at 1.73 eV. Of that relaxation, 0.16 eV is the correction for the cell's size, mostly for the ions' polarisation beyond it. The motion and its forces are only those within the cell. By the forces that set off that motion, the phonons' mean energy is 59 meV, and so the Huang–Rhys factor is 16. That makes the band 0.55 eV wide at half its height in the cold, and 0.61 eV at 300 K. The two states' parabolas cross 0.81 eV up, which is the classical barrier to capture without light. Any error in HSE06's gap passes into these energies.", "Where Nb has a partly filled d or f shell, its levels are less sure, since r²SCAN misplaces such a shell. At a charge of +1, r²SCAN's own state would be stable. It is left out, since this method can't put a further hole's energy on the same footing as the trapped first one's, so the defect may well turn positive.", "These further numbers aren't settled. A state at a charge of +1 isn't counted, since this method can't put a further, loosely held hole on the same footing as the trapped first one. If it is counted, then by r²SCAN's own states, at +1, 0 and −1, without the trapped one, (+1/−1) lies 0.88 eV above the valence-band top.", "By this method a hole also traps itself in the perfect crystal, by 0.63 eV, so no more than the rest of its depth binds it to the defect.", "O₂ is taken as no richer than at 1000 K and 1 bar, and all else is at 0 K. With the Fermi level less than 1.33 eV below the conduction-band bottom its energy is below zero, so it would form until it had pushed the Fermi level back."]}, "run_times": {"this_property": ["Our DFT code, r²SCAN single point, 2 runs (48 atoms): 14 s (20 k-points) and 26 s (75 k-points) on 16 vCPUs (Intel Xeon).", "Our DFT code, HSE06 single point with band energies (48 atoms, 12 k-points, bands at 2 k-points): 4.5 min on 32 vCPUs (Intel Xeon).", "Our DFT code, r²SCAN single point with band energies (48 atoms, 45 k-points, bands at 4 k-points): 31 s on 16 vCPUs (Intel Xeon).", "Our DFT code, r²SCAN DFPT Γ-point phonons, permittivity and Born charges with their ground state (48 atoms, 20 k-points, 72-point k-mesh for the field's response in a reduced basis): 1.8 h on 16 vCPUs (Intel Xeon).", "pydefect, finite-size charge corrections, 20 runs: 2 to 6 s each on 4 vCPUs, summing to 60 s.", "Our DFT code, r²SCAN single point, 5 runs (144 atoms, 1 k-point): from 24 s (charged cell) to 2.4 min (spin-polarised) on 16 vCPUs (Intel Xeon), summing to 4.8 min.", "Our DFT code, r²SCAN single point with band energies (48 atoms, 45 k-points, bands at 13 k-points): 1.7 min on 16 vCPUs (Intel Xeon).", "Its runs, timed or not, include those on the perfect crystal, and any on an element, but not those behind its hull of competing phases."]}}